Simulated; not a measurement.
{"material": "amorphous In₂O₃", "defect": "Ti in place of In", "method": "These results are calculated by density functional theory, in the hybrid HSE06 unless a key names another functional. The film is modelled by 6 periodic cells, with no surface, which were chosen from 8 for a low energy and a wide gap. First the learned potential PET-MAD-S 1.6 quenched them from the melt at about 60 K/ps, with springs to keep hot anions from pairing. r²SCAN then aged each by keeping whichever of over 100 local disturbances lowered it, and r²SCAN+rVV10 relaxed it to zero stress. Plain r²SCAN then relaxed its atoms once more. Each site is a random In atom of a cell. The film only relaxes about the defect, and isn't melted or annealed with it, so an impurity that was there during growth may be bonded otherwise. Our plane-wave PAW DFT code relaxed each charge at fixed volume and spin, first in r²SCAN (500 eV) from distorted starts and from the neighbouring charges' structures, and then in HSE06 (450 eV) from the best of those, at the k-point (¼, ¼, ¼), with Γ too for the band edges. Spin–orbit coupling and zero-point motion are left out. Charged cells have Kumagai and Oba's correction, and vertical levels that of Gake et al., both in our own code, with the film's dielectric constants from perturbation theory in r²SCAN, at Γ in one to three of its cells.", "known_error": "In our tests, mostly on vacancies, H and main-group guests in oxides and nitrides, a site's thermodynamic level in HSE06 moved by 0.05 eV in VASP at the same structures (root mean square), by 0.2 in a cell four times as large, and by 0.2 with 60% more starts, which moved a mean of six sites by 0.1. Most hardly moved, and a few by 1 eV or more. Those starts moved HSE06's vertical levels by 0.4 eV, and formation energies in both HSE06 and r²SCAN by 0.2, apart from two sites in Si₃N₄. Where we compared them, HSE06's gaps of such cells lay from about 1.5 eV under measured ones (SiO₂ and AlN) to about 1 over (Nb₂O₅), so whether a level near an edge is in a real film's gap isn't settled.", "check_against_measurements": "In HSE06, eleven vertical levels in amorphous oxides were 0.9 eV from measured absorption, photoemission and detrapping energies (root mean square), which misses our bar of 0.6, though an absorption also has the attraction that these leave out. The error in a change was 1.2 eV, against 2.1 for predicting none. HSE06's thermodynamic levels in two silicate glasses failed against redox potentials in melts: under 80% of pairs were in order, and changes were worse than predicting none. A melt compensates each charge and these cells don't, and the errors follow the defect's charge, by about 1 eV for each unit.", "definitions": "A level is the Fermi level at which two relaxed charges are equal in energy, whatever barrier lies between them. A vertical level keeps the atoms of its first charge, and has no attraction between electron and hole. Each method's edges are its own highest filled and lowest empty levels of the same cell with nothing added. They can be tail states, and they and the film's own traps can lie on the miscoordinated atoms that a fast quench leaves. U is the level at which a charge gains an electron less that at which it loses one. It is given only at sites where every carrier is on or beside the defect, and the spin on the Ti changes in both steps with no bond between anions made or broken, so its mean needn't be the difference of the mean levels. A carrier counts as spread if under about half of it lies in a sphere of 15 atoms' volume. So small a cell can't hold a shallow, hydrogen-like state. A state with no unpaired electron is spin-restricted. Each method has its own state of each charge, which is the lowest that it found, except that one with a spread carrier has to be 0.7 eV lower to count, and one with a carrier trapped elsewhere 0.5 eV. Charges that weren't tried can be lower, as the film itself can trap further carriers. A bond is any contact within 0.45 Å of the covalent radii's sum that no third atom bridges at over 80°. Formation energies have the Fermi level at the method's own valence edge, and exchange atoms with ω-Ti and tetragonal In. They leave out what the glass itself gained, where undoing the defect shows a gain. If the Ti held all the change, its formal valence would be the charge plus 3. An atom's spin or share is that in its Voronoi cell.", "charges_tried": ["+1", "0", "−1"], "site": "6 of 6", "place_angstrom": [-0.7, 5.95, 6.53], "bonds_of_the_In_that_was_there_in_r2scan": "O at 2.04, O at 2.04, O at 2.11, O at 2.13 Å", "the_host_cells_atoms_by_number_of_bonds_in_r2scan": {"In": {"4": 2, "5": 14, "6": 26}, "O": {"3": 18, "4": 45}}, "structure_before_relaxing_made_from_the_r2scan_host": {"lattice_angstrom": [[11.259, -0.035, -0.654], [-0.027, 11.028, 0.091], [-0.638, 0.089, 11.024]], "positions_angstrom": {"In1": [0.72, 10.88, 9.2], "In2": [7.15, 8.45, 10.65], "In3": [4.49, 6.58, 10.65], "In4": [0.12, 1.04, 3.7], "In5": [6.17, 4.48, 4.5], "In6": [6.63, -0.08, 4.91], "In7": [7.61, 6.42, 7.94], "In8": [10.41, 7.83, 2.29], "In9": [1.18, 4.99, 9.66], "In10": [8.27, 10.17, 2.39], "In11": [10.81, 8.02, 9.07], "In12": [3.63, 9.6, 10.62], "In13": [7.71, 7.74, 4.87], "In14": [8.23, 2.53, 2.06], "In15": [1.79, 7.67, 4.61], "In16": [1.99, 6.27, 1.59], "In17": [2.97, 4.67, 5.1], "In18": [6.49, 0.82, 10.46], "In19": [0.87, 2.53, 6.79], "In20": [9.32, 2.75, 8.66], "In21": [5.06, 8.12, 2.64], "In22": [4.71, 7.29, 5.83], "In23": [1.87, 10.05, 2.02], "In24": [1.62, 2.41, 0.79], "In25": [3.01, 10.61, 6.04], "In26": [4.08, 4.63, 8.11], "In27": [4.63, 3.55, 1.15], "In28": [5.5, 9.62, 8.06], "In29": [9.04, 2.07, 5.19], "In30": [2.17, 7.76, 7.84], "In31": [10.31, 10.77, -0.1], "In32": [6.56, 4.09, 10.12], "In33": [7.63, 5.96, 1.83], "In34": [10.71, 9.65, 5.24], "In35": [3.25, 1.99, 3.69], "In36": [8.71, 10.1, 7.73], "In37": [10.16, 5.12, -0.29], "In38": [6.27, 1.98, 7.12], "In39": [0.11, 4.35, 3.65], "In40": [3.28, 1.84, 8.97], "In41": [5.28, 0.47, 1.94], "O42": [10.8, 5.76, 1.65], "O43": [1.98, 3.65, 8.28], "O44": [2.46, 2.71, 5.44], "O45": [6.4, 7.57, 1.16], "O46": [0.03, 9.66, 11.04], "O47": [4.36, 3.42, 9.99], "O48": [8.71, 8.06, 8.79], "O49": [2.01, 0.73, 7.52], "O50": [0.33, 6.61, 8.25], "O51": [1.97, 5.71, 3.6], "O52": [1.72, 1.25, 10.27], "O53": [8.78, 3.69, 0.42], "O54": [10.75, 9.52, 7.48], "O55": [9.86, 0.67, 8.89], "O56": [3.73, 7.26, 1.06], "O57": [8.85, 0.79, 0.81], "O58": [7.88, 0.71, 6.55], "O59": [6.47, 7.98, 6.83], "O60": [3.58, 1.78, 1.6], "O61": [7.17, 2.28, 9.05], "O62": [5.83, 5.66, 8.89], "O63": [2.01, 9.12, 9.42], "O64": [6.0, 6.63, 4.13], "O65": [10.35, 10.03, 3.13], "O66": [0.6, 0.63, 1.64], "O67": [1.29, 2.82, 2.88], "O68": [7.2, 10.22, 9.25], "O69": [0.07, 6.41, 10.91], "O70": [4.99, 0.82, 3.92], "O71": [8.54, 7.45, 2.99], "O72": [7.96, 0.91, 3.56], "O73": [4.39, 3.87, 3.46], "O74": [1.46, 9.16, 6.14], "O75": [-1.11, 3.02, 7.43], "O76": [10.92, 0.86, 5.14], "O77": [4.58, 0.19, 9.49], "O78": [11.7, 4.45, 5.03], "O79": [3.84, 8.84, 7.1], "O80": [8.66, 9.43, 5.66], "O81": [3.89, 9.91, 1.58], "O82": [-0.4, 3.61, 10.58], "O83": [6.63, 9.36, 3.66], "O84": [3.76, 8.4, 4.26], "O85": [5.19, 0.07, 6.49], "O86": [10.0, 2.68, 3.29], "O87": [10.95, 7.44, 4.43], "O88": [6.58, 10.27, 0.96], "O89": [7.65, 4.31, 3.07], "O90": [8.5, 6.41, -0.04], "O91": [9.36, 9.09, 0.81], "O92": [2.63, 6.5, 6.2], "O93": [7.21, 3.11, 5.65], "O94": [1.22, 8.18, 2.58], "O95": [2.67, 4.4, 0.62], "O96": [8.54, 6.17, 6.06], "O97": [4.43, 2.69, 7.41], "O98": [2.13, 0.1, 3.97], "O99": [5.13, 8.39, 9.74], "O100": [6.36, 2.08, 1.05], "O101": [3.0, 6.17, 9.16], "O102": [8.54, 4.75, 8.85], "O103": [4.83, 5.14, 6.11], "O104": [6.05, 4.98, 0.72], "Ti105": [-0.7, 5.95, 6.53]}}, "gap_in_hse06_ev": 1.91, "gap_in_r2scan_ev": 0.88, "levels": [{"charges": "+1/0", "above_valence_edge_in_hse06_ev": null, "below_conduction_edge_in_hse06_ev": null, "notes_on_hse06": ["Here there is no value, as a carrier is spread over the cell at charge 0."]}, {"charges": "0/−1", "above_valence_edge_in_hse06_ev": null, "below_conduction_edge_in_hse06_ev": null, "notes_on_hse06": ["Here there is no value, as a carrier is spread over the cell at charge 0 and −1."]}], "states_in_hse06": [{"charge": "+1", "unpaired_electrons": 0, "lowest_of_the_charges_tried_at_fermi_levels": "throughout the gap", "formation_energy_in_r2scan_ev": -6.06, "correction_included_in_hse06_ev": 0.04, "bonds_of_the_added_Ti": "O at 1.77, O at 1.82, O at 1.84, O at 1.90 Å", "unpaired_electrons_tried_in_either_method": [0], "starts": {"HSE06": 1, "r²SCAN": 6}, "largest_force_ev_per_angstrom": 0.005, "relaxed_positions_of_atoms_that_moved_over_0.15_angstrom": {"O44": [2.18, 2.92, 5.33], "O50": [0.27, 6.67, 8.07], "O56": [3.71, 7.17, 1.17], "O71": [8.64, 7.25, 3.05], "O75": [-1.1, 2.83, 7.48], "O78": [11.2, 4.69, 5.09], "O96": [8.78, 6.28, 6.11], "Ti105": [-0.67, 6.21, 6.49]}}, {"charge": "0", "unpaired_electrons": 1, "carriers": "some spread over the cell", "bonds_of_the_added_Ti": "O at 1.77, O at 1.82, O at 1.83, O at 1.90 Å", "atoms_with_most_spin": [{"atom": "In25", "spin": 0.03, "from_the_added_atom_angstrom": 5.7, "bonds": "O at 2.11, O at 2.21, O at 2.23, O at 2.23, O at 2.25 Å"}], "unpaired_electrons_tried_in_either_method": [1], "starts": {"HSE06": 2, "r²SCAN": 9}, "largest_force_ev_per_angstrom": 0.004, "relaxed_positions_of_atoms_that_moved_over_0.15_angstrom": {"O44": [2.18, 2.92, 5.33], "O50": [0.27, 6.66, 8.07], "O56": [3.72, 7.16, 1.18], "O71": [8.65, 7.25, 3.06], "O75": [-1.1, 2.84, 7.48], "O78": [11.2, 4.69, 5.09], "O96": [8.78, 6.28, 6.11], "Ti105": [-0.67, 6.21, 6.49]}}, {"charge": "−1", "unpaired_electrons": 0, "carriers": "some spread over the cell", "bonds_of_the_added_Ti": "O at 1.78, O at 1.78, O at 1.85, O at 1.90 Å", "other_minima": [{"uncorrected_energy_over_this_in_hse06_ev": 0.97, "unpaired_electrons": 2}, {"uncorrected_energy_over_this_in_hse06_ev": 1.19, "unpaired_electrons": 2}], "unpaired_electrons_tried_in_either_method": [0, 2], "starts": {"HSE06": 4, "r²SCAN": 11}, "largest_force_ev_per_angstrom": 0.029, "relaxed_positions_of_atoms_that_moved_over_0.15_angstrom": {"In8": [10.29, 7.67, 1.87], "In17": [3.11, 4.72, 5.11], "O42": [11.06, 5.6, 1.58], "O44": [2.18, 2.92, 5.34], "O53": [8.64, 3.93, 0.54], "O56": [3.75, 7.13, 1.2], "O71": [8.74, 7.17, 3.08], "O78": [11.24, 4.68, 5.11], "O87": [10.95, 7.41, 4.7], "O90": [8.94, 6.68, 0.28], "O91": [9.3, 9.25, 0.82], "O96": [8.75, 6.25, 6.11], "Ti105": [-0.68, 6.17, 6.53]}}]}